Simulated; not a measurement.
{"formula": "Zn3(HPO4)(SeO3)2·H2O", "space_group": "P-1", "property": "band gap under pressure", "method": {"name": "r²SCAN, from cells of slightly less and more volume with the shape and atoms relaxed, at 0 K", "program": "dft", "known_error": "In our tests of r²SCAN on nine mostly stiff crystals without moments, the gap's dE/d ln V was on average 1.0 eV from the measured one and its dE/dP 7 meV per GPa, though a soft crystal's error per GPa can be many times that."}, "notes": ["The remaining notes are on the crystal's structure and ground state.", "The gap in r²SCAN is typically 20 to 30% too narrow, by our tests."], "structure": {"cell": {"a": 7.856, "b": 8.049, "c": 8.827, "alpha": 66.28, "beta": 68.69, "gamma": 69.78}, "sites": [["Zn", "1a", 0, 0, 0], ["Zn", "1h", 0.5, 0.5, 0.5], ["Zn", "2i", 0.0296, 0.6649, 0.805], ["Zn", "2i", 0.1719, 0.3056, 0.5836], ["H", "2i", 0.1267, 0.9652, 0.3011], ["H", "2i", 0.1857, 0.0534, 0.4008], ["H", "2i", 0.414, 0.8911, 1.0254], ["P", "2i", 0.3165, 0.2451, 0.8868], ["Se", "2i", 0.214, 0.5683, 0.2175], ["Se", "2i", 0.3406, 0.8431, 0.6905], ["O", "2i", 0.0454, 0.44, 0.3299], ["O", "2i", 0.0604, 0.7769, 0.2354], ["O", "2i", 0.1442, 0.0793, 0.2995], ["O", "2i", 0.1452, 0.8217, 0.865], ["O", "2i", 0.1587, 0.3943, 0.9537], ["O", "2i", 0.264, 0.0571, 0.9588], ["O", "2i", 0.2729, 0.0568, 0.5511], ["O", "2i", 0.2959, 0.7026, 0.6145], ["O", "2i", 0.3098, 0.4908, 0.3855], ["O", "2i", 0.3632, 0.3063, 0.6898], ["O", "2i", 0.4927, 0.2319, 0.9386]], "relaxed_in": "r²SCAN", "starting_structure": "a measured one from the Crystallography Open Database"}, "values": {"gap_slope_with_pressure_meV_per_GPa": -45.2, "gap_slope_with_log_volume_eV": 2.63, "least_direct_gap_slope_with_log_volume_eV": 2.78, "hydrostatic_bulk_modulus_GPa": 58.2}, "ground_state": {"method": "r²SCAN", "program": "dft", "energy_above_hull_meV_per_atom": 0, "band_gap_eV": 4.81, "magnetic_order": "none"}, "notes_on_the_results": {"notes": ["With 2% less and more volume (steps of 0.02 in ln V), and the shape and atoms relaxed, the pressure changes by +1.23 and −1.10 GPa, which is a bulk modulus of 58.2 GPa. Each 1% of volume changes a by 0.35%, b by 0.28% and c by 0.46%, and the angles too.", "The r²SCAN gap changes by −56 meV when squeezed and by +49 meV when stretched, so dE/d ln V is 2.63 eV and dE/dP is −45.2 meV per GPa.", "The least direct gap changes by −58 meV when squeezed and by +54 meV when stretched, so its dE/d ln V is 2.78 eV and its dE/dP is −47.7 meV per GPa."]}, "run_times": {"this_property": ["r²SCAN relaxation in a fixed cell, 9 runs (40 atoms, 100 k-points): from 45 s (4 steps) to 4.8 min (8 steps) on 16 vCPUs, summing to 27 min.", "r²SCAN single point with band energies, 3 runs (40 atoms, 3×3×3 k-mesh, bands at 56 k-points): 27 to 34 s each on 16 vCPUs (Intel Xeon), summing to 91 s.", "Together these used 7.6 vCPU-hours."]}}